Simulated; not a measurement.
{"film": "amorphous Al₂O₃", "guest": "Pt", "method": "Plane-wave PAW DFT in our DFT code, at Γ, in fixed periodic cells with one added atom of the guest. Many starts were proposed by a learned potential, and r²SCAN found every structure here, with a cutoff of 330 eV, coarse grids and a held total spin. Energies are single points at those structures, with a free spin and the program's search for lower electronic states, in r²SCAN, r²SCAN+rVV10 and PBEsol at 570 eV, and in HSE06 and DD-PBE0 at 510 eV. (The cutoffs are smooth, and the program's warnings quote their upper ends, 10% higher.) Another method may prefer another site, spin or path than r²SCAN's. DD-PBE0 is PBE0 with 1/ε∞ of exact exchange, here 0.36. A full shell with a wide gap was tested for a magnetic state only in r²SCAN. There is no spin–orbit coupling, and no thermal or zero-point term. A cell's highest filled and lowest empty Kohn–Sham levels are given where they lie at the guest, shifted for its images, which can put them outside the gap.", "cells": "The film is modelled by 6 periodic cells, with no surface, which were chosen from 8 for a low energy and a wide gap. First the learned potential PET-MAD-S 1.6 quenched them from the melt at a median rate of about 60 K/ps, with springs to keep hot anions from pairing. r²SCAN, in an earlier build of our DFT code, then aged each by keeping whichever of over 100 local disturbances lowered it, and r²SCAN+rVV10 relaxed it to zero stress. This record uses 4 of them.", "check_against_measurements": "We found no measured energy of solution or charge level to check these against. Ten ions' bonds in silica, two silicate glasses and As₂Se₃ were a mean of 3.7% from those in X-ray absorption, and mostly too long, which missed our mark of 3%. The measured ions have compensating charges nearby, which these lack, and six are in a glass of another composition.", "known_errors": "Cells scatter by a median 0.14 eV, and in 10 trials another seed's first search moved the stablest energy by a mean of 0.15 eV (each about 6% of a typical one), and at worst by 0.65 eV. In cells four times as large, 9 energies at charge +1 moved by a mean of 0.02 eV (about 1%), 16 at +2 by 0.10 eV (2%), and 10 at higher charges by 0.25 eV (5%), and at worst by 0.53 eV. About a tenth of charged sites have a potential that is centred away from the guest, and can be further off. VASP's r²SCAN, at the same structures, differed from 21 energies of solution by a mean of 0.04 eV (1.5%). A search twice as hard found a site over 0.1 eV lower for 16 of 81 charges, and ended that much higher for 3. Real films have rarer and deeper sites, and other defects, than a few small cells do, and their density may differ.", "film_alone": {"atoms_in_a_cell": {"Al": 44, "O": 66}, "density_g_per_cm3": 3.18, "r²SCAN_permittivity_at_Γ_as_a_median_of_three_cells": {"static": 7.99, "optical": 2.79}, "gap_at_Γ_eV": {"r²SCAN": 4.46, "r²SCAN+rVV10": 4.38, "PBEsol": 3.7, "HSE06": 5.53, "DD-PBE0": 7.41}}, "definitions": "An energy of solution is that of moving one atom from its own crystal (fcc Pt, relaxed in each semilocal method on a dense mesh), or from the vacuum, to the lowest site found in a cell. Any electrons go to or from the middle of that method's gap. A real contact sets another Fermi level, and each eV higher adds the charge × 1 eV, so a negative energy needn't mean that the metal dissolves. A charge is the whole cell's, and needn't be the guest's oxidation state. Its images are corrected by Kumagai and Oba's scheme. Charges from −1 to +4 were tried. A learned potential relaxed over 100 starts in a cell, in its voids and its bonds, and at each charge r²SCAN relaxed the lowest few and some others. In cell 1 r²SCAN also started from low sites found there for Pb, Zr and V. In cell 2 r²SCAN also started from low sites found there for Fe, Mn and Co. In cell 3 r²SCAN also started from low sites found there for Mo, Nb and V. In cell 4 r²SCAN also started from low sites found there for Y, Hf and W. The guest replaces no atom, so a slow reaction with the film could end lower. A charge has values only if r²SCAN leaves no loose electron, hole or spin in the film in at least half of the cells, though the film's own bonds may take up or give a pair of electrons. A level under 0 or over the gap lies in a band. Two of the film's atoms count as bonded up to 0.33 Å over their covalent radii's sum, unless both are Si, Ge, B or P and they share two or more N, O or C neighbours. A bond is listed as broken or made only if their distance also changes by over 0.5 Å, and a metal's contacts with metals, Si or Ge aren't listed.", "stablest_charge_at_mid-gap": {"r²SCAN": "0", "r²SCAN+rVV10": "0", "PBEsol": "0", "HSE06": "0", "DD-PBE0": "0"}, "its_mean_energy_of_solution_eV": {"from_its_crystal": {"r²SCAN": 2.52, "r²SCAN+rVV10": 2.47, "PBEsol": 2.61}, "from_the_free_atom": {"r²SCAN": -3.14, "r²SCAN+rVV10": -3.64, "PBEsol": -3.8, "HSE06": -2.41, "DD-PBE0": -2.29}}, "references'_moments_μB": {"the_free_atom": 2.0}, "mean_charge_levels_over_the_valence_edge_eV": {"r²SCAN": {"+4/+3": -0.33, "+3/+2": 0.81, "+2/0": 1.52, "0/−1": 3.55}, "r²SCAN+rVV10": {"+4/+3": -0.34, "+3/+2": 0.83, "+2/0": 1.52, "0/−1": 3.53}, "PBEsol": {"+4/+3": -0.47, "+3/+2": 0.59, "+2/0": 1.33, "0/−1": 3.4}, "HSE06": {"+4/+3": 0.44, "+3/+2": 1.49, "+2/0": 2.43, "0/−1": 4.58}, "DD-PBE0": {"+4/+3": 1.46, "+3/+2": 2.46, "+2/0": 3.57, "0/−1": 5.74}}, "methods_agree_on": {"the_stablest_charge": true, "the_sign_from_its_crystal": true, "the_sign_from_the_free_atom": true}, "by_charge": {"−1": {"mean_from_its_crystal_eV": {"r²SCAN": 3.84, "r²SCAN+rVV10": 3.81, "PBEsol": 4.17}, "mean_from_the_free_atom_eV": {"r²SCAN": -1.83, "r²SCAN+rVV10": -2.3, "PBEsol": -2.25, "HSE06": -0.6, "DD-PBE0": -0.25}, "r²SCAN_lowest_sites": {"cell 1": {"from_its_crystal_eV": 4.41, "charge_correction_in_that_eV": 0.25, "film's_bonds_changed": "none", "neighbours_Å": "O 2.36, O 2.37, Al 2.45, Al 2.46", "guest's_Bader_charge_e": -0.87, "cell's_moment_μB": 1.0, "guest's_Hirshfeld_moment_μB": 0.54, "highest_filled_level": {"over_the_film's_valence_edge_eV": 3.02, "share_on_the_guest": 0.42}, "lowest_empty_level": {"over_the_film's_valence_edge_eV": 4.2, "share_on_the_guest": 0.47}, "atoms_within_3.6_Å_of_the_guest_xyz": "O 1.92 -1.37 0.19; O -2.17 -0.10 0.95; Al 0.37 -2.37 0.47; Al -2.24 0.73 -0.71; O 1.57 2.49 -0.12; O -1.94 0.40 -2.46; Al -1.73 0.05 2.67; Al -2.71 -1.66 0.13; O 0.47 1.61 -2.76; O -0.10 0.77 3.19; Al 2.76 -1.12 -1.47; O -1.46 -2.89 0.74; O 3.13 0.65 -1.29; Al 0.96 2.89 -1.69; Al 3.11 -0.90 1.54"}, "cell 2": {"from_its_crystal_eV": 3.9, "charge_correction_in_that_eV": 0.34, "film's_bonds_changed": {"broken": {"Al–O": 12}, "made": {"Al–O": 9}}, "neighbours_Å": "O 2.21, Al 2.29, O 2.55, Al 2.70", "guest's_Bader_charge_e": -0.85, "cell's_moment_μB": 1.0, "guest's_Hirshfeld_moment_μB": 0.65, "highest_filled_level": {"over_the_film's_valence_edge_eV": 2.44, "share_on_the_guest": 0.49}, "lowest_empty_level": {"over_the_film's_valence_edge_eV": 4.03, "share_on_the_guest": 0.58}, "atoms_within_3.6_Å_of_the_guest_xyz": "O 0.02 -1.74 1.36; Al 0.10 -0.80 -2.14; O -1.59 0.11 1.98; Al -2.55 0.68 0.57; O 1.48 0.87 2.14; O 2.62 -0.93 -0.04; Al -1.72 -1.73 1.48; O 2.39 1.98 -0.30; O -3.02 -1.06 0.28; O -2.79 1.19 -1.20; O -1.58 -1.08 -2.73; O -2.16 2.42 0.78; O 1.28 -2.17 -2.25; Al 2.18 -2.46 -0.79; O 0.64 0.42 -3.33; Al 2.81 -0.58 1.89; Al 1.99 2.52 1.38; Al 3.41 0.55 -0.67"}, "cell 3": {"from_its_crystal_eV": 3.43, "charge_correction_in_that_eV": 0.25, "film's_bonds_changed": {"made": {"Al–O": 1}}, "neighbours_Å": "O 2.25, Al 2.53, Al 2.61, Al 2.67", "guest's_Bader_charge_e": -0.89, "cell's_moment_μB": 1.0, "guest's_Hirshfeld_moment_μB": 0.63, "highest_filled_level": {"over_the_film's_valence_edge_eV": 2.16, "share_on_the_guest": 0.47}, "lowest_empty_level": {"over_the_film's_valence_edge_eV": 3.7, "share_on_the_guest": 0.58}, "atoms_within_3.6_Å_of_the_guest_xyz": "O 1.69 1.20 -0.89; Al -1.23 -1.45 -1.67; Al 0.97 -2.42 0.05; Al -1.28 1.10 2.07; O -1.32 2.35 0.77; O -2.41 -1.64 -0.33; Al 2.34 -0.08 -1.83; O 0.29 -2.49 -1.68; O 1.97 -1.81 1.56; O 2.61 -1.54 -0.90; O -1.38 2.09 -2.02; O 0.19 1.09 3.07; O -0.50 -3.12 0.90; O -1.65 -0.49 2.81; Al -2.45 2.14 -0.60; O -1.48 -0.28 -2.95; Al -0.22 1.00 -3.22; Al 2.18 2.59 -0.03; O 1.22 2.88 1.35; O 1.25 -0.12 -3.22"}, "cell 4": {"charge_correction_in_that_eV": 0.27, "film's_bonds_changed": "none", "neighbours_Å": "O 2.27, Al 2.53, Al 2.54", "guest's_Bader_charge_e": -0.92, "cell's_moment_μB": 1.0, "guest's_Hirshfeld_moment_μB": 0.6, "highest_filled_level": {"over_the_film's_valence_edge_eV": 2.35, "share_on_the_guest": 0.48}, "lowest_empty_level": {"over_the_film's_valence_edge_eV": 3.83, "share_on_the_guest": 0.55}, "atoms_within_3.6_Å_of_the_guest_xyz": "O -0.70 -0.38 -2.12; Al -2.28 -0.35 -1.03; Al 0.61 2.43 0.38; Al -0.32 1.37 -2.24; O 0.94 1.63 1.95; O -1.72 0.75 2.52; O 0.35 2.79 -1.43; O -0.03 -2.88 -1.31; O -3.08 1.03 -0.18; O -1.78 -2.38 1.56; O 2.57 -2.18 -0.23; O 3.07 0.18 -1.48; O 3.19 0.36 1.18; Al -2.01 -1.01 2.70; Al -0.34 1.56 3.16; Al 2.17 0.62 2.75; Al 1.23 -3.36 -0.19; Al -0.21 -1.93 -3.02"}}}, "0": {"mean_from_its_crystal_eV": {"r²SCAN": 2.52, "r²SCAN+rVV10": 2.47, "PBEsol": 2.61}, "mean_from_the_free_atom_eV": {"r²SCAN": -3.14, "r²SCAN+rVV10": -3.64, "PBEsol": -3.8, "HSE06": -2.41, "DD-PBE0": -2.29}, "r²SCAN_lowest_sites": {"cell 1": {"from_its_crystal_eV": 2.7, "film's_bonds_changed": "none", "neighbours_Å": "O 2.03, O 2.06, Al 2.31", "guest's_Bader_charge_e": -0.28, "cell's_moment_μB": 0, "highest_filled_level": {"over_the_film's_valence_edge_eV": 1.44, "share_on_the_guest": 0.73}, "atoms_within_3.6_Å_of_the_guest_xyz": "O 1.76 -1.01 -0.15; O -2.00 0.24 0.46; Al 0.23 -2.29 0.24; Al -1.82 0.32 2.33; Al -2.60 1.04 -1.05; O -0.23 1.06 2.91; O -1.61 -2.67 0.40; Al -2.81 -1.39 -0.20; O 1.44 2.76 -0.43; O -1.23 -1.39 2.69; Al 3.00 -0.61 1.24; Al 2.65 -0.84 -1.80; O -2.00 0.64 -2.66; O 0.80 -2.87 1.78; O 3.02 0.93 -1.60; O 0.36 1.88 -3.04"}, "cell 2": {"from_its_crystal_eV": 2.38, "film's_bonds_changed": {"broken": {"Al–O": 1}, "made": {"Al–O": 1}}, "neighbours_Å": "O 2.05, O 2.07, Al 2.35, Al 2.75", "guest's_Bader_charge_e": -0.3, "cell's_moment_μB": 0, "highest_filled_level": {"over_the_film's_valence_edge_eV": 1.04, "share_on_the_guest": 0.73}}, "cell 3": {"from_its_crystal_eV": 2.52, "film's_bonds_changed": "none", "neighbours_Å": "O 2.11, O 2.19, Al 2.46, Al 2.74, Al 2.79", "guest's_Bader_charge_e": -0.32, "cell's_moment_μB": 0, "highest_filled_level": {"over_the_film's_valence_edge_eV": 0.93, "share_on_the_guest": 0.69}, "atoms_within_3.6_Å_of_the_guest_xyz": "O 1.76 1.05 -0.53; O -1.83 -1.20 -0.05; Al -1.04 -1.47 -1.67; Al 1.21 -2.45 0.12; Al -1.13 1.23 2.23; O -1.14 2.41 0.88; O 0.50 -2.44 -1.59; Al 2.50 -0.06 -1.68; O -1.24 2.14 -1.93; O 2.11 -1.73 1.65; O -1.31 -0.26 -2.89; O -0.28 -3.08 0.97; Al -2.29 2.27 -0.50; O -1.48 -0.38 2.91; O 2.80 -1.54 -0.79; Al -0.06 1.06 -3.13; O 0.37 1.17 3.16; O 1.44 -0.01 -3.09; Al 2.33 2.57 0.09; Al -2.03 -2.62 1.18; O 1.40 2.96 1.46"}, "cell 4": {"film's_bonds_changed": "none", "neighbours_Å": "O 2.05, O 2.11, Al 2.47", "guest's_Bader_charge_e": -0.33, "cell's_moment_μB": 0, "highest_filled_level": {"over_the_film's_valence_edge_eV": 0.4, "share_on_the_guest": 0.74}}}}, "+1": {"mean_from_its_crystal_eV": {"r²SCAN": 3.36, "r²SCAN+rVV10": 3.25, "PBEsol": 3.33}, "mean_from_the_free_atom_eV": {"r²SCAN": -2.31, "r²SCAN+rVV10": -2.86, "PBEsol": -3.09, "HSE06": -1.91, "DD-PBE0": -2.02}, "r²SCAN_lowest_sites": {"cell 1": {"from_its_crystal_eV": 3.28, "charge_correction_in_that_eV": 0.14, "film's_bonds_changed": {"broken": {"Al–O": 1}, "made": {"Al–O": 1}}, "neighbours_Å": "O 2.07, O 2.17, O 2.38, Al 2.68", "guest's_Bader_charge_e": 0.34, "cell's_moment_μB": 1.0, "guest's_Hirshfeld_moment_μB": 0.7, "highest_filled_level": {"over_the_film's_valence_edge_eV": 0.76, "share_on_the_guest": 0.54}, "lowest_empty_level": {"over_the_film's_valence_edge_eV": 2.4, "share_on_the_guest": 0.65}, "atoms_within_3.6_Å_of_the_guest_xyz": "O -1.11 1.72 0.31; O 1.06 -1.71 -0.80; O -1.79 -1.33 0.83; Al -2.44 -0.81 -0.77; O 2.53 0.60 -0.65; Al 2.14 -0.67 -1.73; Al -0.54 2.81 -0.92; O -1.51 -1.65 -2.03; O 1.11 2.79 -0.39; Al -0.75 -2.78 1.40; O 1.18 -0.03 -3.03; O 1.02 -2.63 1.63; Al -0.12 -2.72 -1.80; Al -1.94 1.93 1.80; O -0.76 1.98 -2.49; Al -2.11 -0.48 2.49; Al 3.23 0.01 1.05; Al 1.02 -1.45 2.95; O 2.23 -0.18 2.64; O -1.22 1.02 3.14; O -0.80 -1.68 3.02; O -3.13 0.66 -1.59"}, "cell 2": {"charge_correction_in_that_eV": 0.1, "film's_bonds_changed": {"broken": {"Al–O": 11}, "made": {"Al–O": 9}}, "neighbours_Å": "O 2.00, O 2.05, O 2.37, Al 2.62", "guest's_Bader_charge_e": 0.34, "cell's_moment_μB": 1.0, "guest's_Hirshfeld_moment_μB": 0.7, "highest_filled_level": {"over_the_film's_valence_edge_eV": 0.87, "share_on_the_guest": 0.67}, "lowest_empty_level": {"over_the_film's_valence_edge_eV": 2.2, "share_on_the_guest": 0.66}}, "cell 3": {"from_its_crystal_eV": 3.57, "charge_correction_in_that_eV": 0.19, "film's_bonds_changed": {"broken": {"Al–O": 1}}, "neighbours_Å": "O 2.01, O 2.06, O 2.23, Al 2.66", "guest's_Bader_charge_e": 0.23, "cell's_moment_μB": 1.0, "guest's_Hirshfeld_moment_μB": 0.63, "highest_filled_level": {"over_the_film's_valence_edge_eV": 0.18, "share_on_the_guest": 0.49}, "lowest_empty_level": {"over_the_film's_valence_edge_eV": 1.57, "share_on_the_guest": 0.6}}, "cell 4": {"charge_correction_in_that_eV": 0.2, "film's_bonds_changed": {"broken": {"Al–O": 1}, "made": {"Al–O": 1}}, "neighbours_Å": "O 2.05, O 2.09, O 2.22, O 2.59, Al 2.65", "guest's_Bader_charge_e": 0.23, "cell's_moment_μB": 1.0, "guest's_Hirshfeld_moment_μB": 0.64, "highest_filled_level": {"over_the_film's_valence_edge_eV": 0.68, "share_on_the_guest": 0.51}, "lowest_empty_level": {"over_the_film's_valence_edge_eV": 2.16, "share_on_the_guest": 0.59}, "atoms_within_3.6_Å_of_the_guest_xyz": "O -0.56 -0.42 -1.93; O 0.96 0.67 1.73; O -1.05 -0.98 1.70; O 2.17 -0.94 -1.05; Al 1.70 -1.96 0.52; Al -2.47 -0.10 1.15; Al 1.12 -0.91 -2.61; Al -2.35 -0.47 -1.79; Al 0.28 -0.49 2.94; O 2.04 2.18 -0.39; Al 2.66 0.80 -1.34; O -0.35 3.10 -0.07; O 0.25 -3.11 0.35; O -2.44 1.64 1.16; Al 1.49 2.47 1.38; O -2.51 1.46 -1.48; O -3.15 -0.92 -0.26; Al -2.00 2.60 -0.20; O 2.96 -1.10 1.44; O 1.79 0.81 -2.89; O 0.71 -2.24 2.65; Al -0.88 -2.91 1.93"}}}, "+2": {"mean_from_its_crystal_eV": {"r²SCAN": 3.95, "r²SCAN+rVV10": 3.81, "PBEsol": 3.65}, "mean_from_the_free_atom_eV": {"r²SCAN": -1.72, "r²SCAN+rVV10": -2.3, "PBEsol": -2.76, "HSE06": -1.73, "DD-PBE0": -2.03}, "r²SCAN_lowest_sites": {"cell 1": {"from_its_crystal_eV": 4.14, "charge_correction_in_that_eV": 0.73, "film's_bonds_changed": {"broken": {"Al–O": 2}, "made": {"Al–O": 1}}, "neighbours_Å": "O 2.06, O 2.07, O 2.09, O 2.14", "guest's_Bader_charge_e": 0.81, "cell's_moment_μB": 0, "highest_filled_level": {"over_the_film's_valence_edge_eV": -0.67, "share_on_the_guest": 0.53}, "lowest_empty_level": {"over_the_film's_valence_edge_eV": 2.05, "share_on_the_guest": 0.56}}, "cell 2": {"charge_correction_in_that_eV": 0.67, "film's_bonds_changed": {"broken": {"Al–O": 4}, "made": {"Al–O": 2}}, "neighbours_Å": "O 2.00, O 2.04, O 2.06, O 2.15, Al 2.50", "guest's_Bader_charge_e": 0.76, "cell's_moment_μB": 0, "highest_filled_level": {"over_the_film's_valence_edge_eV": -0.48, "share_on_the_guest": 0.53}, "lowest_empty_level": {"over_the_film's_valence_edge_eV": 2.79, "share_on_the_guest": 0.54}, "atoms_within_3.6_Å_of_the_guest_xyz": "O 1.66 -0.68 0.90; O 0.89 1.76 -0.52; O -1.82 0.83 -0.47; O -0.49 -2.07 0.31; Al 1.12 -0.25 -2.22; O -1.80 -0.62 1.85; Al 0.89 -2.15 1.46; O 0.94 -1.99 -1.97; O 0.51 2.14 1.98; O 2.71 0.25 -1.35; Al -2.80 0.55 1.05; O 0.02 0.97 -2.90; Al 0.19 3.12 0.43; Al -2.76 -0.16 -1.60; Al -2.24 -2.15 0.86; Al 3.29 -0.33 0.42; Al 0.25 2.67 -2.25; O -3.32 -1.23 -0.26"}, "cell 3": {"from_its_crystal_eV": 3.5, "charge_correction_in_that_eV": 0.73, "film's_bonds_changed": {"broken": {"Al–O": 2}, "made": {"Al–O": 3}}, "neighbours_Å": "O 2.02, O 2.06, O 2.07, O 2.15", "guest's_Bader_charge_e": 0.76, "cell's_moment_μB": 0, "highest_filled_level": {"over_the_film's_valence_edge_eV": 0.05, "share_on_the_guest": 0.63}, "lowest_empty_level": {"over_the_film's_valence_edge_eV": 2.93, "share_on_the_guest": 0.53}}}}, "+3": {"mean_from_its_crystal_eV": {"r²SCAN": 5.37, "r²SCAN+rVV10": 5.17, "PBEsol": 4.91}, "mean_from_the_free_atom_eV": {"r²SCAN+rVV10": -0.94, "PBEsol": -1.5, "HSE06": -0.45, "DD-PBE0": -0.78}, "r²SCAN_lowest_sites": {"cell 1": {"from_its_crystal_eV": 5.59, "charge_correction_in_that_eV": 1.35, "film's_bonds_changed": {"broken": {"Al–O": 8}, "made": {"Al–O": 6}}, "neighbours_Å": "O 2.02, O 2.10, O 2.14, O 2.17, O 2.21", "guest's_Bader_charge_e": 1.19, "cell's_moment_μB": 1.0, "guest's_Hirshfeld_moment_μB": 0.57, "highest_filled_level": {"over_the_film's_valence_edge_eV": -0.41, "share_on_the_guest": 0.46}, "lowest_empty_level": {"over_the_film's_valence_edge_eV": 1.18, "share_on_the_guest": 0.55}, "atoms_within_3.6_Å_of_the_guest_xyz": "O -1.51 1.19 -0.61; O 0.88 1.11 -1.54; O 1.60 -1.35 0.48; O -1.44 -0.31 1.60; O -0.75 -0.76 -1.94; Al -0.82 1.06 -2.31; Al -2.74 0.81 0.61; O 1.91 2.09 0.84; Al -2.21 -1.96 0.89; Al 1.47 2.66 -0.77; Al 1.05 -2.90 1.12; O -0.72 -3.00 1.33; O 2.41 -0.90 -2.23; O -3.34 -0.86 0.10; O -0.08 3.44 -0.37; Al 3.11 -1.45 -0.65; Al -2.08 -1.91 -2.13; O -1.98 -2.89 -0.67"}, "cell 2": {"from_its_crystal_eV": 5.77, "charge_correction_in_that_eV": 1.51, "film's_bonds_changed": {"broken": {"Al–O": 7}, "made": {"Al–O": 10}}, "neighbours_Å": "O 1.98, O 2.02, O 2.03, O 2.04", "guest's_Bader_charge_e": 1.23, "cell's_moment_μB": 1.0, "guest's_Hirshfeld_moment_μB": 0.62, "highest_filled_level": {"over_the_film's_valence_edge_eV": -1.14, "share_on_the_guest": 0.5}, "lowest_empty_level": {"over_the_film's_valence_edge_eV": -0.19, "share_on_the_guest": 0.58}}, "cell 3": {"from_its_crystal_eV": 4.18, "charge_correction_in_that_eV": 1.15, "film's_bonds_changed": {"broken": {"Al–O": 17}, "made": {"Al–O": 18}}, "neighbours_Å": "O 2.01, O 2.02, O 2.04, O 2.04, O 2.16", "guest's_Bader_charge_e": 1.24, "cell's_moment_μB": 1.0, "guest's_Hirshfeld_moment_μB": 0.61, "highest_filled_level": {"over_the_film's_valence_edge_eV": -0.3, "share_on_the_guest": 0.49}, "lowest_empty_level": {"over_the_film's_valence_edge_eV": 1.34, "share_on_the_guest": 0.57}, "atoms_within_3.6_Å_of_the_guest_xyz": "O -1.32 -0.42 -1.45; O 0.31 -1.94 0.45; O -0.16 1.92 -0.65; O 1.45 0.15 1.42; O 1.29 -0.59 -1.63; O -1.35 1.54 1.85; Al 1.22 -1.58 2.10; Al -2.78 -0.77 -0.57; Al 0.94 -2.56 -1.11; Al -0.15 -0.72 -2.87; O -0.66 -1.23 2.69; Al 3.04 0.59 0.75; Al -0.09 2.86 1.50; Al 1.46 2.79 -1.02; O 2.85 1.48 -0.83; Al -0.86 2.44 -2.25; Al -0.99 0.41 3.27; O 1.51 3.08 0.73; O -2.76 -2.13 0.51; Al 2.56 0.39 -2.42; O -0.38 1.14 -3.37; Al -1.86 -2.35 1.98"}, "cell 4": {"charge_correction_in_that_eV": 1.32, "film's_bonds_changed": {"broken": {"Al–O": 16}, "made": {"Al–O": 19}}, "guest's_Bader_charge_e": 1.31, "cell's_moment_μB": 1.0, "guest's_Hirshfeld_moment_μB": 0.62, "highest_filled_level": {"over_the_film's_valence_edge_eV": -1.43, "share_on_the_guest": 0.38}, "lowest_empty_level": {"over_the_film's_valence_edge_eV": -0.02, "share_on_the_guest": 0.58}, "atoms_within_3.6_Å_of_the_guest_xyz": "O -1.91 -0.54 0.03; O 0.45 -1.65 1.14; O 2.05 0.31 -0.56; O -0.92 1.22 -1.55; O -0.10 0.92 2.30; Al -2.51 0.66 -1.12; O 0.94 -2.28 -1.44; Al 1.96 -0.89 -1.90; Al -0.12 2.66 2.02; O 2.35 -0.05 2.41; O 0.65 3.29 0.61; Al 0.97 -3.31 -0.01; Al 2.16 -1.75 2.07; Al -2.95 -1.81 0.68; Al -0.49 -2.35 2.60"}}}, "+4": {"mean_from_its_crystal_eV": {"r²SCAN": 7.93, "r²SCAN+rVV10": 7.7, "PBEsol": 7.23}, "mean_from_the_free_atom_eV": {"r²SCAN": 2.26, "r²SCAN+rVV10": 1.59, "PBEsol": 0.82, "HSE06": 1.88, "DD-PBE0": 1.46}, "r²SCAN_lowest_sites": {"cell 1": {"from_its_crystal_eV": 8.14, "charge_correction_in_that_eV": 2.62, "film's_bonds_changed": {"broken": {"Al–O": 9}, "made": {"Al–O": 7}}, "neighbours_Å": "O 1.97, O 2.01, O 2.02, O 2.11, O 2.20", "guest's_Bader_charge_e": 1.48, "cell's_moment_μB": 0, "lowest_empty_level": {"over_the_film's_valence_edge_eV": -0.27, "share_on_the_guest": 0.49}, "atoms_within_3.6_Å_of_the_guest_xyz": "O -0.74 -0.76 -1.67; O -1.52 1.20 -0.54; O 0.86 1.12 -1.45; O 1.53 -1.36 0.51; O -1.42 -0.35 1.64; Al -0.84 1.13 -2.25; O 1.77 1.94 0.94; Al -2.75 0.77 0.69; Al -2.24 -2.02 0.99; Al 1.52 2.75 -0.66; Al 1.03 -2.93 1.19; O 2.37 -0.93 -2.15; O -0.10 3.42 -0.29; O -0.74 -3.05 1.42; O -3.33 -0.91 0.14; Al 3.10 -1.50 -0.58; Al -2.14 -1.94 -1.98; O -2.00 -2.94 -0.56"}, "cell 2": {"from_its_crystal_eV": 8.69, "charge_correction_in_that_eV": 2.85, "film's_bonds_changed": {"broken": {"Al–O": 10}, "made": {"Al–O": 7}}, "neighbours_Å": "O 1.92, O 1.92, O 1.98, O 2.06, O 2.13", "guest's_Bader_charge_e": 1.52, "cell's_moment_μB": 0, "lowest_empty_level": {"over_the_film's_valence_edge_eV": -0.19, "share_on_the_guest": 0.49}, "atoms_within_3.6_Å_of_the_guest_xyz": "O 0.00 1.88 0.41; O -0.42 -1.32 1.34; O 0.36 -1.69 -0.95; O 1.81 -0.51 0.86; O -1.97 -0.64 -0.51; Al -1.32 -2.29 -0.01; O -0.73 0.13 -2.76; Al 2.07 -2.15 -0.34; O 1.00 2.02 -2.02; Al 1.50 2.61 -0.28; Al 0.98 -1.51 2.47; Al -2.25 -0.50 -2.27; O 2.84 1.47 -0.56; Al 0.38 -1.26 -3.06; Al -0.90 3.11 1.38; Al 3.42 0.52 0.81"}, "cell 3": {"from_its_crystal_eV": 6.47, "charge_correction_in_that_eV": 2.51, "film's_bonds_changed": {"broken": {"Al–O": 17}, "made": {"Al–O": 19}}, "neighbours_Å": "O 1.96, O 2.00, O 2.00, O 2.02, O 2.02, O 2.33", "guest's_Bader_charge_e": 1.57, "cell's_moment_μB": 0, "lowest_empty_level": {"over_the_film's_valence_edge_eV": 0.42, "share_on_the_guest": 0.5}, "atoms_within_3.6_Å_of_the_guest_xyz": "O 1.14 -0.58 -1.49; O -1.36 -0.43 -1.40; O -0.14 1.87 -0.70; O 1.45 0.08 1.40; O 0.27 -1.95 0.46; O -1.21 1.19 1.60; Al 1.22 -1.68 2.11; Al -0.23 -0.79 -2.85; Al 0.88 -2.67 -1.07; Al -2.84 -0.89 -0.59; Al -0.06 2.75 1.45; O -0.65 -1.38 2.72; Al 3.07 0.52 0.75; O 2.84 1.38 -0.84; Al 1.49 2.73 -1.07; Al -0.93 0.26 3.27; O 1.53 2.98 0.70; Al -0.86 2.39 -2.31; Al 2.52 0.30 -2.41; O -0.41 1.04 -3.37; O -2.75 -2.23 0.49"}, "cell 4": {"charge_correction_in_that_eV": 2.77, "film's_bonds_changed": {"broken": {"Al–O": 7}, "made": {"Al–O": 4}}, "neighbours_Å": "O 1.98, O 2.02, O 2.02, O 2.05, O 2.10, O 2.11", "guest's_Bader_charge_e": 1.65, "cell's_moment_μB": 0, "lowest_empty_level": {"over_the_film's_valence_edge_eV": 0.72, "share_on_the_guest": 0.5}}}}}, "doubts": ["Some of these results are doubtful; see the notes after them."], "notes_on_the_results": {"doubts": ["At charge +3, the cells' sites rank quite differently in PBEsol than in r²SCAN, so the mean there is probably too high, and its levels unsure.", "At charge +4 in cell 1, the charge may only just stay at the guest, as it didn't in the search's first look, which can have been at another site.", "At charge +4, the cells' sites rank quite differently in PBEsol than in r²SCAN, so the mean there is probably too high, and its levels unsure."]}, "run_times": ["the guest's starting places, by geometry alone, 4 runs: 5 s each on 4 vCPUs (AMD EPYC 9755).", "relaxations with a learned potential, and not DFT, 48 runs (111 atoms): 3 to 19 s each on one shared H100.", "relaxations at each charge, in r²SCAN at the searches' cutoff, in our DFT code, 4 runs (111 atoms): 176 to 251 s each on one H100.", "relaxations at each charge, in r²SCAN at the searches' cutoff, in our DFT code, 25 runs (111 atoms): 278 to 2,468 s each on 4 vCPUs (AMD EPYC 9755).", "relaxations of the film with the guest taken out, in r²SCAN at the searches' cutoff, in our DFT code, 14 runs (110 atoms): 111 to 772 s each on 4 vCPUs (AMD EPYC 9755).", "single points in r²SCAN, with the search for lower states, in our DFT code, 14 runs (110 atoms): 35 to 181 s each on 8 vCPUs (AMD EPYC 9755).", "single points in r²SCAN, then r²SCAN+rVV10, then PBEsol, with the search for lower states, in our DFT code, 28 runs (110 to 111 atoms): 32 to 276 s each on 8 vCPUs (AMD EPYC, AMD EPYC 9755).", "single points in HSE06, then DD-PBE0, with the search for lower states, in our DFT code, 4 runs (110 atoms): 12 to 19 s each on one H200.", "single points in HSE06, then DD-PBE0, with the search for lower states, in our DFT code, 18 runs (111 atoms): 21 to 50 s each on one H100.", "single points in HSE06, then DD-PBE0, with the search for lower states, in our DFT code, 6 runs (111 atoms): 526 to 1,288 s each on 16 vCPUs (AMD EPYC 9755, Intel Xeon Platinum 8259CL).", "the free atom in r²SCAN, in our DFT code (1 atoms): 597 s on 8 vCPUs (Intel Xeon).", "the free atom in r²SCAN+rVV10, in our DFT code (1 atoms): 1,055 s on 8 vCPUs (Intel Xeon).", "the free atom in PBEsol, in our DFT code (1 atoms): 42 s on 8 vCPUs (AMD EPYC).", "the free atom in HSE06, in our DFT code (1 atoms): 280 s on 8 vCPUs (Intel Xeon).", "the free atom in DD-PBE0, in our DFT code (1 atoms): 153 s on 8 vCPUs (AMD EPYC 9755).", "the guest's own crystal, relaxed in r²SCAN, in our DFT code (1 atoms): 18 s on 8 vCPUs (Intel Xeon).", "the guest's own crystal, relaxed in r²SCAN+rVV10, in our DFT code (1 atoms): 19 s on 8 vCPUs (Intel Xeon).", "the guest's own crystal, relaxed in PBEsol, in our DFT code (1 atoms): 13 s on 8 vCPUs (Intel Xeon)."]}